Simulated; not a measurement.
{"material": "amorphous In₇₁Zn₂₉ oxide", "nominal_atomic_percent": {"In": 30.15, "O": 57.54, "Zn": 12.31}, "how_its_cells_were_made": "The learned potential PET-MAD-S 1.6 cooled 6 melts of about 99 atoms (starting temperature 3100 to 3400 K) at 68 to 210 K/ps, with its pressure corrected to DFT's, to 45% of their starting temperature, and then to 300 K in a few ps. VASP, in r²SCAN+rVV10 without spin, then relaxed each glass's atoms and volume at 0 K. Springs kept the hot anions from pairing. So fast a quench leaves more disorder than a real glass has, and the composition may really crystallise or unmix.", "cell": "Number 1 of 6. One cell's values scatter about the glass's.", "atoms_in_the_cell": {"In": 30, "O": 57, "Zn": 12}, "structure": {"method": "A learned potential's quench, last relaxed in r²SCAN+rVV10 by our DFT code.", "cubic_cell_side_angstrom": 10.883, "positions_angstrom": {"In": [[6.64, 9.63, 1.29], [9.74, 4.56, 2.73], [2.16, 5.01, 7.44], [0.84, 2.27, 7.19], [6.37, 3.64, 8.39], [9.07, 9.01, 4.14], [8.7, 1.51, 2.8], [5.72, 6.79, 7.19], [8.8, 8.42, 9.11], [9.41, 7.08, 0.9], [6.18, 9.98, 8.31], [1.29, 2.66, 4.11], [6.58, 6.84, 3.36], [4.17, 0.77, 2.99], [0.4, 8.25, 6.68], [6.01, 3.64, 2.42], [3.16, 7.55, 5.22], [6.47, 6.63, 10.51], [4.24, 4.19, 5.08], [7.6, 3.71, 5.52], [1.54, 7.39, 10.19], [2.22, 5.02, 2.1], [8.96, 0.37, 6.89], [9.12, 1.31, 9.99], [6.07, 1.21, 5.92], [3.75, 7.88, 1.92], [1.06, 10.54, 9.25], [3.5, 1.7, 8.75], [1.27, 1.61, 1.16], [9.65, 5.1, 8.52]], "O": [[8.3, 6.16, 2.41], [8.23, 0.29, 1.09], [1.51, 6.55, 6.18], [7.85, 8.34, 0.14], [1.88, 9.34, 5.37], [6.06, 4.71, 0.62], [0.86, 4.65, 3.74], [3.16, 6.05, 0.48], [10.47, 0.98, 8.34], [9.98, 9.76, 5.96], [10.15, 8.47, 2.33], [2.55, 8.79, 0.41], [5.46, 1.76, 1.75], [6.69, 7.97, 8.64], [5.39, 5.56, 8.96], [3.99, 5.8, 6.39], [0.02, 4.26, 7.05], [0.09, 1.54, 5.41], [5.53, 3.23, 6.43], [2.05, 3.44, 0.72], [2.1, 3.27, 8.63], [2.1, 1.01, 3.02], [2.57, 0.71, 10.42], [8.48, 5.81, 10.19], [2.42, 3.34, 5.84], [8.13, 3.37, 1.94], [9.94, 10.81, 3.38], [1.5, 8.71, 8.43], [7.85, 2.1, 6.95], [2.35, 6.95, 3.21], [9.95, 3.43, 9.98], [10.64, 2.52, 2.48], [7.08, 10.25, 6.27], [9.61, 7.15, 7.62], [7.18, 9.07, 3.35], [4.56, 9.94, 1.9], [4.8, 2.94, 9.7], [9.16, 4.8, 4.8], [0.98, 5.7, 9.17], [6.97, 7.25, 5.52], [5.72, 7.51, 1.37], [4.92, 0.59, 7.67], [10.81, 0.38, 0.1], [10.23, 7.33, 4.83], [4.75, 7.81, 3.91], [4.58, 0.14, 4.89], [7.74, 4.95, 7.35], [10.49, 8.32, 10.38], [8.28, 10.45, 8.82], [3.73, 3.74, 3.12], [7.15, 2.05, 4.18], [6.14, 4.83, 4.14], [4.54, 8.63, 6.64], [7.39, 2.48, 9.9], [5.64, 10.52, 10.34], [0.15, 5.84, 1.5], [2.17, 0.56, 7.57]], "Zn": [[5.87, 9.15, 5.04], [0.47, 7.23, 3.15], [3.81, 10.21, 0.08], [4.28, 4.65, 10.57], [5.89, 1.58, 10.78], [0.6, 10.67, 4.69], [3.37, 10.33, 6.45], [0.11, 5.34, 5.39], [9.97, 10.08, 1.37], [0.93, 3.99, 10.17], [8.66, 6.5, 5.95], [8.1, 4.02, 0.11]]}}, "density": {"method": "The volume that VASP's r²SCAN+rVV10 gave after the learned potential's quench.", "known_error": "It was 4% from the measured density (root mean square) in 45 oxide glasses and dense films.", "g_per_cm3": 6.62}, "thermal_conductivity": {"method": "Calculated by the harmonic theory of Allen and Feldman, in r²SCAN+rVV10 without spin, by our plane-wave PAW DFT code. That relaxed the cell's atoms again at its volume, to 0.003 eV/Å, and found its force constants by perturbation theory, at 500 eV and Γ. They were interpolated to 4×4×4 wavevectors, with the long-ranged forces of the Born charges. A mode's diffusivity sums its couplings to the others by the heat flux, and we gave that sum's delta function a Gaussian's standard deviation of 0.97 meV, which is four spacings of the lower half of the modes. The modes have Bose–Einstein statistics, and the structure is frozen at every temperature. Anharmonicity, the long free paths of sound waves, any electrons' heat and a film's interfaces are left out.", "known_error": "It usually reads low, and it failed its check on films. For about 55 bulk oxide glasses at room temperature, it gave a median 0.8 of the measured value, and 0.65 to 1.1 for eight in ten. About a quarter of those were measured as diffusivities, which we multiplied by our own heat capacities. For 19 oxide and nitride films the median was 0.8 too, but that range was 0.5 to 1.6, and it predicted the changes between one laboratory's films no better than assuming none. In–Zn and In–Ga–Zn oxides read 0.45 to 0.75, and no oxide of Hf or Zr could be checked. Other temperatures are nearly unchecked, and the cold values can be much lower still, as Si₃N₄'s was at 100 K.", "cautions": ["Some of these results are doubtful; see the notes after them."], "at_300_k_w_per_m_k": 0.827, "along_x_y_and_z_at_300_k_w_per_m_k": [0.803, 0.828, 0.849], "by_temperature_w_per_m_k": {"100 K": 0.468, "150 K": 0.615, "200 K": 0.715, "250 K": 0.782, "300 K": 0.827, "400 K": 0.88, "500 K": 0.908, "600 K": 0.925}, "notes_on_the_results": {"cautions": ["In this cell, the Bragg reflections are near or over our limit for a glass, so there may be some crystalline order."]}}, "dielectric_response": {"method": "Perturbation theory in r²SCAN+rVV10 by our DFT code, on a shifted 2×2×2 mesh, with the ions' part from the harmonic modes at Γ. One soft mode can dominate that part in a cell.", "known_error": "These weren't themselves checked against measurements. In 356 oxide cells both constants were a median 2% above those of a method in VASP, whose static constant erred by about 25% against measured oxides. That one was 1.6 to 1.8 times too high for five of nine films with much La or Zr, and only 0.4 to 0.6 of the four highest measured constants, those of Nb₂O₅, SrTa₂O₆, LaLuO₃ and a bismuth borate.", "electronic_dielectric_constant": 4.57, "static_dielectric_constant": 15.6, "mean_born_charges_e": {"In": 3.24, "O": -2.16, "Zn": 2.17}}, "notes_on_the_results": {"remarks": ["2 of the 6 melts showed Bragg peaks at first, and ended amorphous only when cooled again, faster."]}, "run_times": ["r²SCAN+rVV10 relaxation, perturbation theory with a field and Allen–Feldman sums in our DFT code (99 atoms): 676 s on 16 vCPUs (AMD EPYC)."]}